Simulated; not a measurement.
{"formula": "La2PdPt3Sb4", "space_group": "P-4m2", "property": "optical response and colour of a metal", "method": {"name": "r²SCAN", "program": "dft", "known_error": "In our tests on 21 metals, its reflectance near 633 nm missed the measured one by 4 percentage points in the median, but by 19 to 28 in copper, TiN and AuAl₂, and in an earlier test by 38 in VN."}, "notes": ["The spectrum is that of independent particles, without local fields or spin–orbit coupling. The free electrons' damping isn't calculated, but taken as 0.1 eV. The transitions between bands are smeared by 0.1 eV, and their lifetimes, which would smooth peaks and dips, are left out.", "A reflectance is a flat surface's at normal incidence, and the colour is that of its mirror reflection in daylight. They and ε are means over polarisations. The film is free-standing and has that mean ε, and the sunlight is AM1.5G. The sphere is far smaller than the wavelength, and a value for a range is a mean over photon energy.", "r²SCAN misplaces the f levels of La, so the transitions from or to them are unreliable.", "The lowest plasmon is taken as the first energy at which ε₁ rises through zero with an ε₂ under 2, or under 5 if that zero is sharp. The strongest peak of energy loss can lie far higher. Over 8 eV ε₁ often grazes zero, so the plasmon can be many eV wide, and another zero could have counted. Its energy hasn't been tested against measurement."], "structure": {"cell": {"a": 4.697, "c": 10.434}, "sites": [["La", "2g", 0, 0.5, 0.239], ["Pd", "1a", 0, 0, 0], ["Pt", "1b", 0.5, 0.5, 0], ["Pt", "2g", 0, 0.5, 0.6228], ["Sb", "1c", 0.5, 0.5, 0.5], ["Sb", "1d", 0, 0, 0.5], ["Sb", "2g", 0, 0.5, 0.873]], "relaxed_in": "r²SCAN", "starting_structure": "a calculated one from the Alexandria database"}, "values": {"unscreened_plasma_energy_of_free_electrons_eV": 3.74, "least_unscreened_plasma_energy_over_polarisations_eV": 2.71, "polarisation_of_plasmon_and_onset": "across c", "lowest_plasmon_eV": 14.28, "interband_onset_eV": null, "reflectance_percent": {"450 nm": 47, "550 nm": 52, "633 nm": 49, "650 nm": 48}, "permittivity_at_633_nm": {"ε1": 4.3, "ε2": 18}, "interband_ε2": {"0.5 eV": 60, "0.75 eV": 47, "1 eV": 26, "1.25 eV": 17, "1.5 eV": 15, "2 eV": 18, "3 eV": 11, "5 eV": 7.3}, "colour_CIELAB": {"L*": 77, "a*": -4, "b*": 4, "C*": 6}, "sunlight_absorbed_by_an_opaque_piece_percent": 46, "daylight_through_a_10_nm_film_percent": 25, "width_of_hyperbolic_range_eV": 0.0, "absorption_of_a_small_sphere_in_water_um2_per_um3": {"400 to 700 nm": 17, "700 to 1350 nm": 7.3}, "mean_interband_ε2_from_800_to_2500_nm": 31}, "ground_state": {"method": "r²SCAN", "program": "dft", "energy_above_hull_meV_per_atom": 13, "magnetic_order": "none"}, "notes_on_the_results": {"notes": ["The free electrons' plasma energy is 3.74 eV (4.2 across c and 2.7 along c). The plasmon is given for light polarised across c, where the crystal conducts best. That polarisation's ε₁ first rises through zero at 1.44 eV, but with an ε₂ of 17 that is too damped to count as a plasmon. The lowest zero that is sharp, or has little loss, is the plasmon at 14.28 eV.", "Up to 8 eV, the mean ε₂ of the transitions between bands has a local peak of 19 at 2.2 eV. For light polarised across c, the ε₂ of the transitions between bands is already over 1 at 0.3 eV, the lowest energy that is looked at, so no onset is given. A clear window, in which it stays under 1 just above the plasmon, is looked for only where the plasmon lies under 5 eV.", "At 633 nm, depending on the polarisation, it reflects 50% across c and 46% along c, a contrast of 3 points by the unrounded values.", "The absorption of a small sphere of it in water has no strong, clear peak between 0.5 and 5 eV, but rises to 51 μm² per μm³ by 5 eV. The sphere's plasmon needs ε₁ near −3.5 and a small ε₂.", "From 3.09 eV to 4.41 eV, ε₁ is negative for one polarisation and positive for another, and that is the widest of several such stretches. But to count as hyperbolic it has to be larger in size than ε₂ in both, and no such range is 0.05 eV wide. Within that stretch it comes nearest at 3.68 eV, where ε is −0.61 + 9.7i across c and 2.0 + 9.2i along c."]}, "run_times": {"this_property": ["r²SCAN single point with independent-particle optics (10 atoms, 294 k-points, 147-point k-mesh for the optics, 187 bands, k·p interpolation between the k-points): 1.8 min on 4 vCPUs (AMD EPYC)."]}}